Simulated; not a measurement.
{"formula": "LaYS2", "space_group": "P4/mmm", "property": "plasma frequency and Fermi velocity", "method": {"name": "r²SCAN", "program": "The DFT code and BoltzTraP2 26.3.1", "known_error": "In our tests on 28 metals, its plasma frequencies missed the measured ones by 13% in the median and were mostly too high, most of all in the magnets Fe and FeSn, at 1.7 and 2.6 times the measured."}, "notes": ["BoltzTraP2 interpolated the bands from 205 irreducible k-points. The sums over the Fermi surface are at 300 K, without spin–orbit coupling. The plasma frequency is Drude's, unscreened. All electrons are taken to have one mean free path λ, which isn't calculated. Correlations that make electrons heavier are left out."], "values": {"plasma_frequency_eV": 6.07, "rms_fermi_velocity_1e5_m_per_s": 7.58, "resistivity_times_mean_free_path_1e-16_ohm_m2": 11.1, "lowest_plasma_frequency_eV": 6.05, "highest_plasma_frequency_eV": 6.12, "resistivity_times_mean_free_path_along_best_axis_1e-16_ohm_m2": 10.8, "resistivity_times_mean_free_path_along_worst_axis_1e-16_ohm_m2": 11.2}, "structure": {"cell": {"a": 4.049, "c": 5.718}, "sites": [["La", "1a", 0, 0, 0], ["Y", "1d", 0.5, 0.5, 0.5], ["S", "1b", 0, 0, 0.5], ["S", "1c", 0.5, 0.5, 0]], "relaxed_in": "r²SCAN", "starting_structure": "a calculated one from the Open Quantum Materials Database"}, "ground_state": {"method": "r²SCAN", "program": "dft", "energy_above_hull_meV_per_atom": 57, "magnetic_order": "none"}, "notes_on_the_results": {"notes": ["The plasma frequency is 6.05 eV in the ab plane and 6.12 along c, with a root mean square of 6.07. On their own k-mesh, these sums have 0.58 states per eV and atom at the Fermi level.", "The resistivity times λ is 11.2 × 10⁻¹⁶ Ω m² in the ab plane and 10.8 along c, with a harmonic mean of 11.1.", "The remaining notes are on the crystal's structure and ground state.", "The crystal lies 57 meV per atom above another structure of this formula, one built by analogy with a form of LaTmS₂, in space group R-3m."]}, "run_times": {"this_property": ["r²SCAN single point with band energies, 3 runs (4 atoms, 490 k-points): from 13 s (bands at 90 k-points) to 21 s (bands at 320 k-points) on 4 vCPUs (Intel Xeon), summing to 50 s.", "BoltzTraP2, band interpolation and Boltzmann transport, 2 runs (4 atoms, 4 bands): 9 s (90 irreducible k-points) and 11 s (205 irreducible k-points) on 4 vCPUs (AMD EPYC).", "Together these used 4.7 vCPU-minutes."]}}